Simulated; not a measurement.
{"formula": "FeP4O11", "space_group": "P-1", "property": "surface energy and band edges", "of": {"face": "(1 0 0)", "termination": "O, with O at 0.21 Å and P3O3 at 1.25 Å beneath it as cut"}, "method": {"name": "r²SCAN+U (U = 2.5 eV on Fe) on a slab", "program": "dft"}, "notes": ["The cut isn't flat, but goes round some atoms.", "The cut breaks 4.3 Fe–O (2.12 to 2.15 Å) and 2.1 P–O (1.63 Å) bonds per nm², for the two new faces together.", "In the slab, the orbitals that have a U started from the crystal's own filling. The free atoms were slightly shaken. The outer ions' other fillings weren't searched, and one may lie lower.", "The slab is bare and stoichiometric. A learned potential (PET-OMat) chose its cut and starting positions, from which r²SCAN+U relaxed it.", "The remaining notes are on the crystal's structure and ground state.", "In our tests on oxides, the gap in r²SCAN with a U missed measured ones by 0.5 eV on average, and was about as often too wide as too narrow.", "r²SCAN+U can choose the wrong magnetic order, or give one to a crystal that really has none."], "caution": "Some of these results are doubtful; see the notes after them.", "structure": {"cell": {"a": 9.208, "b": 9.269, "c": 10.697, "alpha": 108.88, "beta": 107.73, "gamma": 91.01}, "sites": [["Fe", "2i", 0.2272, 0.2689, 0.0017], ["Fe", "2i", 0.2561, 0.7814, 0.5197], ["P", "2i", 0.09, 0.4466, 0.2527], ["P", "2i", 0.098, 0.2272, 0.4099], ["P", "2i", 0.0976, 0.904, 0.2595], ["P", "2i", 0.2369, 0.5759, 0.8855], ["P", "2i", 0.2641, 0.9126, 0.0569], ["P", "2i", 0.4148, 0.1122, 0.7866], ["P", "2i", 0.4313, 0.25, 0.5727], ["P", "2i", 0.4404, 0.5874, 0.7238], ["O", "2i", 0.0304, 0.7621, 0.5367], ["O", "2i", 0.0543, 0.1888, 0.8026], ["O", "2i", 0.0807, 0.3336, 0.1146], ["O", "2i", 0.0853, 0.0851, 0.2765], ["O", "2i", 0.0873, 0.5315, 0.7535], ["O", "2i", 0.1396, 0.3661, 0.3707], ["O", "2i", 0.1818, 0.8566, 0.1426], ["O", "2i", 0.1864, 0.5963, 0.3162], ["O", "2i", 0.1985, 0.0301, 0.0016], ["O", "2i", 0.2078, 0.9095, 0.3948], ["O", "2i", 0.2376, 0.512, 0.9936], ["O", "2i", 0.2497, 0.2282, 0.5309], ["O", "2i", 0.2642, 0.7587, 0.9358], ["O", "2i", 0.2933, 0.9855, 0.6917], ["O", "2i", 0.3149, 0.64, 0.6314], ["O", "2i", 0.3669, 0.5258, 0.8207], ["O", "2i", 0.3907, 0.2357, 0.9045], ["O", "2i", 0.412, 0.3155, 0.1913], ["O", "2i", 0.4358, 0.9638, 0.1511], ["O", "2i", 0.4789, 0.4272, 0.6311], ["O", "2i", 0.4846, 0.1964, 0.7014], ["O", "2i", 0.4941, 0.1761, 0.461]], "relaxed_in": "r²SCAN+U (U = 2.5 eV on Fe)", "starting_structure": "a measured one from the Crystallography Open Database", "slab": {"atoms": 128, "thickness_A": 17.4, "surface_cell": {"a": 9.27, "b": 10.7, "gamma": 108.9}}}, "values": {"surface_energy_J_per_m2": null, "ionisation_energy_eV": null, "electron_affinity_eV": null}, "ground_state": {"method": "r²SCAN+U", "program": "dft", "energy_above_hull_meV_per_atom": 0, "magnetic_order": "ferrimagnetic", "kind_of_order_is_decided_in_this_method": false}, "notes_on_the_results": {"notes": ["The slab, or the cell that it's set against, may not have kept the crystal's state of spins and orbitals, since the slab has under a quarter of that cell's gap. So its figures are unreliable, and none is given as a value.", "The remaining notes are on the crystal's structure and ground state.", "The magnetic order is undecided, since the lowest states are too close to rank with confidence. Its opposed Fe moments are equal, as in an antiferromagnet, and it counts as ferrimagnetic only because no symmetry relates their sites."], "on_the_method": {"known_error": "None applies, since it gives no value."}}, "run_times": {"this_property": ["The learned potential PET-OMat, first guess at the structure, which DFT may not use (64 atoms): 30 s on 4 vCPUs (AMD EPYC).", "The learned potential PET-OMat, screening and relaxations of candidate slabs, 6 runs: from 8 s (at most 96 atoms) to 37 min (at most 200 atoms, 15 faces) on 16 vCPUs (AMD EPYC), summing to 49 min.", "r²SCAN+U relaxation in a fixed cell, 12 runs (spin-polarised): from 2.6 min (64 atoms, 18 k-points, 8 steps) to 46 min (128 atoms, 16 k-points, cell with vacuum, 15 steps) on 16 vCPUs (AMD EPYC), summing to 3.3 h.", "r²SCAN+U relaxation in a fixed cell (128 atoms, 16 k-points, spin-polarised, cell with vacuum, 7 steps): 13 min on 32 vCPUs (AMD EPYC).", "r²SCAN+U single point, 13 runs (spin-polarised): from 30 s (64 atoms, 18 k-points) to 32 min (128 atoms, 36 k-points, cell with vacuum) on 16 vCPUs (AMD EPYC), summing to 1.7 h.", "r²SCAN+U single point with band energies, 4 runs (spin-polarised): from 22 s (64 atoms, 8 k-points, bands at 1 k-point) to 13 min (192 atoms, 6 k-points, bands at 14 k-points, cell with vacuum) on 16 vCPUs (AMD EPYC), summing to 24 min.", "r²SCAN+U relaxation in a fixed cell, with its SCF unconverged, 2 runs (128 atoms, 4 k-points, spin-polarised, cell with vacuum): 21 to 37 min each on 16 vCPUs (AMD EPYC).", "r²SCAN+U relaxation in a fixed cell, with its SCF unconverged (128 atoms, 4 k-points, spin-polarised, cell with vacuum): 9.0 h on 32 vCPUs (AMD EPYC).", "HSE06 single point (64 atoms, 8 k-points, spin-polarised): 2.3 min on 32 vCPUs (AMD EPYC).", "Together these used 411 vCPU-hours.", "These runs were for 6 cuts of its faces together."]}}